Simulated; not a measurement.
{"formula": "V3Se2S2", "space_group": "C2/m", "property": "Bader charges", "method": {"name": "r²SCAN, with Bader's analysis of the density", "program": "our DFT code", "known_error": "In our tests on over 100 crystals, our DFT code's and VASP's mean charges of an element differed by 0.01 e in the median, and by about 0.3 e at most, in perchlorates, where our DFT code's match a calculation with all the electrons."}, "notes": ["A Bader charge is not an oxidation state: in a salt it's usually smaller, and in an alloy it also counts how the atoms share the space.", "Our own script averages the atoms' charges, and gives any maximum of the density on a bond between two like atoms of a non-metal or metalloid to those atoms.", "Electrons between the atoms, as in an electride, count as an atom's unless the density has a maximum there.", "The remaining notes are on the crystal's structure and ground state.", "r²SCAN can give a metal moments that are too large, or that the real one lacks, and can choose the wrong order.", "r²SCAN's large moments on V made several metals' volumes over 5% too large in our tests."], "caution": "The crystal's structure or ground state is in some doubt; see the notes after the results.", "structure": {"cell": {"a": 13.225, "b": 3.537, "c": 6.189, "beta": 118.33}, "sites": [["V", "2a", 0, 0, 0], ["V", "4i", 0.26, 0, 0.3044], ["Se", "4i", 0.3663, 0, 0.0339], ["S", "4i", 0.1204, 0, 0.4414]], "relaxed_in": "r²SCAN", "starting_structure": "a calculated one from the Alexandria database"}, "values": {"mean_charges_e": {"V": 1.4, "Se": -1.01, "S": -1.09}, "mean_basin_volumes_Å3": {"V": 10.2, "Se": 25.1, "S": 23.3}}, "ground_state": {"method": "r²SCAN", "program": "our DFT code", "energy_above_hull_meV_per_atom": 0, "magnetic_order": "antiferromagnetic"}, "notes_on_the_results": {"notes": ["The remaining notes are on the crystal's structure and ground state.", "In its magnetic order, a distortion strains the crystal by up to 0.9% and shifts atoms by up to 0.03 Å, which is averaged out in the structure that is given.", "The ground state's bands, in r²SCAN, touch or overlap only slightly, and that functional can close a real gap."]}, "run_times": {"this_property": ["Our DFT code, r²SCAN single point with Bader charges (14 atoms, 384 k-points, spin-polarised): 62 s on 16 vCPUs (AMD EPYC)."]}}